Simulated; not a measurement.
{"formula": "SrNi2Te3O8Cl2", "space_group": "P2_1/c", "property": "magnetic ground state among collinear orders", "method": {"name": "r²SCAN+U+rVV10 (U = 2.4 eV on Ni)", "program": "dft", "known_error": "On oxides and halides with a U in our tests, it told rightly whether a magnet has a net moment or is an antiferromagnet in 158 of 184, missed measured ordered moments by 0.3 μB on average, and gave an order to 10 of 11 that really have none. Its competing phases and elements may have used any of our builds. Put on one zero, their energies agreed within 0.13 meV per atom in nine of ten, but about one magnetic run in fifty ended in another state."}, "notes": ["The moments are spins alone, and a site's is that within a sphere whose radius is about 0.4 of its atom's shortest bond.", "A label such as Ni1 counts that element's sites, in the structure's order.", "The values with spin–orbit coupling rest on a further run, with no atom moved and the spins started along c. All the others leave it out.", "In our tests on oxides of divalent Mn or Ni, the gap in r²SCAN with a U was mostly too narrow, by up to 1.8 eV."], "caution": "Some of these results are doubtful; see the notes after them.", "values": {"magnetic_order": "antiferromagnetic", "kind_of_order_is_decided_in_this_method": true, "net_moment_μB_per_formula_unit": 0.0, "site_moments_μB": {"Ni1": [1.7, -1.7], "Ni2": [1.69, -1.69], "Cl1": [0.03, -0.03], "Cl2": [0.04, -0.04], "O4": [0.06, -0.06], "O7": [0.07, -0.07]}, "with_spin_orbit": {"sizes_of_spin_moments_μB": {"Ni": 1.69}}, "without_it_on_the_same_k_points": {"sizes_of_spin_moments_μB": {"Ni": 1.69}}, "list_of_orders": [{"order": "the ground state's order (spins opposed in none of the Ni1–Ni2 pairs at 3.11 Å, all at 3.13 Å, all at 5.52 Å and none of the Ni1–Ni1 pairs at 6.88 Å)", "energy_meV_per_magnetic_atom": -2.0}, {"order": "spins opposed in none of the Ni1–Ni2 pairs at 3.11 Å, all at 3.13 Å, all at 5.52 Å and all of the Ni1–Ni1 pairs at 6.88 Å", "energy_meV_per_magnetic_atom": -2.0}, {"order": "spins opposed in none of the Ni1–Ni2 pairs at 3.11 Å, none at 3.13 Å, all at 5.52 Å and none of the Ni1–Ni1 pairs at 6.88 Å", "energy_meV_per_magnetic_atom": -2.0}, {"order": "spins opposed in all of the Ni1–Ni2 pairs at 3.11 Å, all at 3.13 Å, none at 5.52 Å and none of the Ni1–Ni1 pairs at 6.88 Å", "energy_meV_per_magnetic_atom": -0.8}, {"order": "parallel spins", "energy_meV_per_magnetic_atom": 0}]}, "structure": {"cell": {"a": 6.632, "b": 8.869, "c": 19.269, "beta": 109.04}, "sites": [["Sr", "4e", 0.0179, 0.0839, 0.2783], ["Ni", "4e", 0.3164, 0.5359, 0.6802], ["Ni", "4e", 0.4176, 0.7466, 0.8178], ["Te", "4e", 0.0364, 0.227, 0.615], ["Te", "4e", 0.3, 0.0688, 0.8942], ["Te", "4e", 0.4006, 0.608, 0.1337], ["Cl", "4e", 0.2335, 0.5892, 0.5524], ["Cl", "4e", 0.4585, 0.205, 0.5519], ["O", "4e", 0.0116, 0.0357, 0.8402], ["O", "4e", 0.1022, 0.7068, 0.8145], ["O", "4e", 0.1234, 0.0214, 0.6277], ["O", "4e", 0.2857, 0.194, 0.1817], ["O", "4e", 0.3157, 0.2343, 0.3571], ["O", "4e", 0.3216, 0.7339, 0.2], ["O", "4e", 0.38, 0.523, 0.3182], ["O", "4e", 0.414, 0.5208, 0.7955]], "relaxed_in": "r²SCAN+U+rVV10 (U = 2.4 eV on Ni)", "starting_structure": "a calculated one from the Materials Project"}, "ground_state": {"method": "r²SCAN+U+rVV10", "program": "dft", "energy_above_hull_meV_per_atom": 0}, "notes_on_the_results": {"notes": ["By their coarse meshes of k-points, the list's energies can be several meV off.", "Spins are parallel out to 3.11 Å, and opposed in all of the Ni1–Ni2 pairs at 3.13 Å.", "This is the lowest state found from 48 collinear starts. The list's distances and energies, per Ni, are from rougher runs with fewer k-points, on the structure relaxed from parallel spins. With the two compared states relaxed and with the full k-points, this state lies 2.1 meV per Ni below parallel spins. The list leaves out further states, from −1.9 up."]}}